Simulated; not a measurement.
{"material": "amorphous Zn₇₄Si₁₄W₁₂ oxide", "nominal_atomic_percent": {"O": 57.98, "Si": 5.88, "W": 5.04, "Zn": 31.09}, "how_its_cells_were_made": "The learned potential PET-MAD-S 1.6 cooled 6 melts of about 100 atoms (starting temperature 2300 to 2600 K) at 50 to 57 K/ps, with its pressure corrected to DFT's, to 45% of their starting temperature, and then to 300 K in a few ps. VASP, in r²SCAN+rVV10 without spin, then relaxed each glass's atoms and volume at 0 K. Springs kept the hot anions from pairing. So fast a quench leaves more disorder than a real glass has, and the composition may really crystallise or unmix.", "cell": "Number 6 of 6. One cell's values scatter about the glass's.", "atoms_in_the_cell": {"O": 58, "Si": 6, "W": 5, "Zn": 31}, "structure": {"method": "A learned potential's quench, last relaxed in r²SCAN+rVV10 by our DFT code.", "cubic_cell_side_angstrom": 10.62, "positions_angstrom": {"O": [[8.36, 1.96, 7.14], [1.29, 8.1, 1.86], [2.41, 5.43, 5.55], [1.67, 0.2, 4.12], [0.64, 1.98, 6.69], [6.64, 7.7, 7.11], [9.66, 5.71, 2.77], [9.31, 0.48, 1.38], [2.16, 5.77, 2.98], [3.95, 9.18, 1.2], [9.41, 8.77, 3.79], [4.39, 4.45, 3.99], [7.36, 10.15, 9.42], [6.58, 7.77, 4.19], [5.52, 1.76, 7.96], [5.92, 2.23, 5.04], [6.59, 5.68, 1.89], [5.37, 7.98, 9.8], [4.42, 10.15, 8.95], [0.65, 1.84, 2.15], [9.06, 9.64, 6.2], [9.61, 3.81, 0.51], [4.21, 3.28, 1.24], [2.32, 8.13, 9.66], [4.6, 5.17, 9.19], [3.24, 1.88, 9.12], [6.57, 9.22, 1.36], [8.67, 7.89, 1.16], [4.97, 6.03, 6.07], [0.35, 1.65, 9.91], [1.76, 4.23, 0.72], [2.22, 0.33, 1.04], [9.24, 7.04, 5.77], [9.19, 4.64, 8.65], [7.38, 3.08, 2.32], [3.83, 6.46, 1.01], [9.97, 1.64, 4.3], [3.46, 8.44, 6.59], [10.27, 4.55, 6.08], [0.94, 7.02, 7.74], [3.35, 0.74, 6.73], [1.04, 9.82, 7.87], [5.35, 0.86, 0.4], [9.41, 8.04, 8.74], [3.52, 8.22, 3.63], [1.03, 3.95, 8.7], [7.16, 0.44, 3.45], [7.3, 5.79, 9.84], [4.4, 0.8, 3.68], [7.22, 3.04, 9.85], [7.53, 4.71, 4.89], [0.12, 9.56, 10.48], [1.96, 2.8, 4.16], [6.75, 4.43, 7.65], [0.14, 6.32, 10.31], [5.96, 10.15, 5.49], [0.86, 8.52, 5.42], [3.81, 3.58, 6.44]], "Si": [[9.88, 8.48, 5.32], [3.96, 4.93, 5.5], [7.61, 4.39, 9.05], [0.9, 1.59, 3.74], [4.17, 0.9, 8.13], [5.88, 0.74, 4.4]], "W": [[0.35, 4.55, 10.28], [0.43, 0.6, 0.68], [0.72, 8.44, 8.92], [5.31, 9.62, 0.16], [2.78, 7.24, 2.29]], "Zn": [[2.96, 3.9, 2.73], [7.29, 1.33, 8.7], [10.12, 7.53, 2.4], [5.67, 6.26, 0.26], [3.51, 4.7, 0.02], [1.38, 3.77, 5.82], [5.13, 8.35, 5.56], [8.57, 1.63, 2.86], [3.85, 8.34, 8.45], [5.67, 6.3, 7.96], [9.43, 5.2, 4.52], [7.84, 8.97, 7.87], [2.08, 7.17, 6.1], [9.66, 0.87, 6.1], [9.83, 3.2, 7.42], [6.24, 4.33, 3.44], [7.6, 9.41, 4.39], [9.94, 6.06, 7.31], [8.8, 6.92, 10.18], [3.14, 10.18, 2.91], [8.38, 9.67, 0.42], [4.87, 3.6, 8.09], [7.13, 6.49, 5.58], [2.13, 9.98, 6.0], [1.54, 1.96, 8.31], [7.16, 7.46, 2.41], [3.51, 1.66, 0.46], [3.78, 2.01, 5.21], [8.36, 4.71, 1.78], [6.16, 2.63, 0.91], [7.2, 3.19, 6.09]]}}, "density": {"method": "The volume that VASP's r²SCAN+rVV10 gave after the learned potential's quench.", "known_error": "It was 4% from the measured density (root mean square) in 45 oxide glasses and dense films.", "g_per_cm3": 5.6}, "thermal_conductivity": {"method": "Calculated by the harmonic theory of Allen and Feldman, in r²SCAN+rVV10 without spin, by our plane-wave PAW DFT code. That relaxed the cell's atoms again at its volume, to 0.003 eV/Å, and found its force constants by perturbation theory, at 500 eV and Γ. They were interpolated to 4×4×4 wavevectors, with the long-ranged forces of the Born charges. A mode's diffusivity sums its couplings to the others by the heat flux, and we gave that sum's delta function a Gaussian's standard deviation of 1 meV, which is four spacings of the lower half of the modes. The modes have Bose–Einstein statistics, and the structure is frozen at every temperature. Anharmonicity, the long free paths of sound waves, any electrons' heat and a film's interfaces are left out.", "known_error": "It usually reads low, and it failed its check on films. For about 55 bulk oxide glasses at room temperature, it gave a median 0.8 of the measured value, and 0.65 to 1.1 for eight in ten. About a quarter of those were measured as diffusivities, which we multiplied by our own heat capacities. For 19 oxide and nitride films the median was 0.8 too, but that range was 0.5 to 1.6, and it predicted the changes between one laboratory's films no better than assuming none. In–Zn and In–Ga–Zn oxides read 0.45 to 0.75, and no oxide of Hf or Zr could be checked. Other temperatures are nearly unchecked, and the cold values can be much lower still, as Si₃N₄'s was at 100 K.", "at_300_k_w_per_m_k": 0.678, "along_x_y_and_z_at_300_k_w_per_m_k": [0.691, 0.695, 0.647], "by_temperature_w_per_m_k": {"100 K": 0.416, "150 K": 0.527, "200 K": 0.597, "250 K": 0.644, "300 K": 0.678, "400 K": 0.719, "500 K": 0.743, "600 K": 0.758}}, "dielectric_response": {"method": "Perturbation theory in r²SCAN+rVV10 by our DFT code, on a shifted 2×2×2 mesh, with the ions' part from the harmonic modes at Γ. One soft mode can dominate that part in a cell.", "known_error": "These weren't themselves checked against measurements. In 356 oxide cells both constants were a median 2% above those of a method in VASP, whose static constant erred by about 25% against measured oxides. That one was 1.6 to 1.8 times too high for five of nine films with much La or Zr, and only 0.4 to 0.6 of the four highest measured constants, those of Nb₂O₅, SrTa₂O₆, LaLuO₃ and a bismuth borate.", "electronic_dielectric_constant": 3.8, "static_dielectric_constant": 12.8, "mean_born_charges_e": {"O": -1.95, "Si": 3.2, "W": 5.19, "Zn": 2.2}}, "run_times": ["r²SCAN+rVV10 relaxation, perturbation theory with a field and Allen–Feldman sums in our DFT code (100 atoms): 570 s on 16 vCPUs (AMD EPYC)."]}